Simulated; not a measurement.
{"formula": "Ce2Ni2In", "space_group": "P4/mbm", "property": "electric field gradients and quadrupole couplings", "method": {"name": "r²SCAN", "program": "our DFT code", "known_error": "In our tests on 74 crystals, 83 quadrupole couplings of various elements lay typically 10% from the measured ones, and within 25% four times in five, though small ones can be far off."}, "notes": ["The gradients are for atoms at rest. Vzz is the tensor's principal value of largest size. A coupling is the size of eQVzz/h, for the isotope's tabulated quadrupole moment Q (Stone, IAEA, INDC(NDS)-0833, 2021).", "Spin–orbit coupling is left out, which can move the gradients at and beside Ce and In. In our tests it moved some heavy elements' by next to nothing, and Bi's in Bi₂Se₃ by over half.", "The gradient at Ni is less sure than the known error says. In our repeats of gradients over 0.3 × 10²¹ V/m² that passed our other checks, our DFT code's and VASP's sizes differed by over a quarter at 17 of 48 sites of Ni and 12 of 44 of Ir, against 4% of all others.", "The remaining notes are on the crystal's structure and ground state.", "r²SCAN leaves the 4f electron of trivalent Ce at the Fermi level, which can make an insulator a metal. A partly filled 4f shell has several states in r²SCAN, and a calculation can end in one that is up to 0.1 eV per atom above the lowest."], "caution": "Some of these results are doubtful; see the notes after them.", "structure": {"cell": {"a": 7.516, "c": 3.597}, "sites": [["Ce", "4g", 0.1722, 0.6722, 0], ["Ni", "4h", 0.3746, 0.8746, 0.5], ["In", "2b", 0, 0, 0.5]], "relaxed_in": "r²SCAN", "starting_structure": "a calculated one from the Materials Project"}, "values": {"sites": {"Ce": {"Vzz_1e21_V_per_m2": null}, "Ni": {"Vzz_1e21_V_per_m2": 6.69, "asymmetry": 0.17, "isotope": "61Ni", "quadrupole_coupling_size_MHz": 26.2, "highest_NQR_line_MHz": 13.2}, "In": {"Vzz_1e21_V_per_m2": 7.69, "asymmetry": 0.0, "Vzz_axis": "along c", "isotope": "115In", "quadrupole_coupling_size_MHz": 144, "highest_NQR_line_MHz": 23.9}}}, "ground_state": {"method": "r²SCAN", "program": "our DFT code", "energy_above_hull_meV_per_atom": 0, "magnetic_order": "none"}, "notes_on_the_results": {"notes": ["In 10²¹ V/m², Vzz comes out as −1.93 (asymmetry 0.13) at Ce. That isn't given as a value, since the f shell may be partly filled, and this calculation can't be relied on for which of its orbitals are filled.", "By Löwdin's projections, In's p orbital along the axis of Vzz holds 0.67 electrons, and the two across it 0.80 each on average. These counts move charge from anions to cations, so they compare only between sites with like neighbours, and to about 0.03 electron. In our tests an imbalance of under 0.2 electron followed the gradient poorly.", "At Ni, a coarser mesh of k-points may change the gradient by up to a quarter, or by 0.04 × 10²¹ V/m² where it is small.", "The remaining notes are on the crystal's structure and ground state.", "One compound that might be among its lowest competing phases, Ce₁₁Ni₄In₉ (from the Materials Project, space group Cmmm, with 24 atoms in its primitive cell), went uncalculated, so the energy above the hull may be too low."]}, "run_times": {"this_property": ["Our DFT code, r²SCAN single point with electric field gradients (10 atoms, 1,944 k-points): 64 s on 16 vCPUs (AMD EPYC).", "Our DFT code, r²SCAN single point with electric field gradients (10 atoms, 900 k-points): 1.7 min on 4 vCPUs (AMD EPYC).", "Our DFT code, r²SCAN single point (10 atoms, 448 k-points): 86 s on 4 vCPUs (AMD EPYC).", "Together these used 30 vCPU-minutes."]}}